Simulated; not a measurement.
{"formula": "Ba2Sc2O5", "space_group": "C2/c", "property": "refractive index and optical absorption", "method": {"name": "r²SCAN by independent particles, moved to HSE06's gap, without excitons, local fields, phonons or spin–orbit coupling", "program": "dft", "known_error": "In our tests on 54 crystals with direct gaps over 1.2 eV, it missed the refractive index measured below the gap by 3% on average, while Abbe numbers were about a quarter too high, and absorption near the edge was often only half the measured."}, "notes": ["The remaining notes are on the crystal's structure and ground state.", "The gap in r²SCAN is typically 20 to 30% too narrow, by our tests."], "caution": "The crystal's structure or ground state is in some doubt; see the notes after the results.", "values": {"refractive_index_at_long_wavelengths": 1.89, "electronic_permittivity": 3.57, "refractive_index_at_589_nm": 1.93, "refractive_index_at_589_nm_by_polarisation": {"at 38° from c": 1.89, "along b": 1.92, "at 40° from a": 1.96}, "birefringence_at_long_wavelengths": 0.066, "birefringence_at_589_nm": 0.068, "abbe_number": 35, "onset_of_direct_absorption_at_1_per_μm_eV": 4.87, "onset_above_band_gap_eV": 0.13, "onset_of_direct_absorption_at_10_per_μm_eV": 5.78, "direct_absorption_at_589_nm_per_μm": 0, "efficiency_of_an_ideal_solar_cell_0.5_μm_thick_by_direct_absorption_percent": 0.0}, "structure": {"cell": {"a": 9.441, "b": 8.231, "c": 8.165, "beta": 91.52}, "sites": [["Ba", "8f", 0.2419, 0.4498, 0.3106], ["Sc", "8f", 0.0325, 0.2365, 0.0173], ["O", "4a", 0, 0, 0], ["O", "4c", 0.25, 0.25, 0], ["O", "4e", 0, 0.2841, 0.25], ["O", "8f", 0.1217, 0.3466, 0.5947]], "relaxed_in": "r²SCAN", "starting_structure": "a calculated one from the Materials Project"}, "ground_state": {"method": "r²SCAN", "program": "dft", "energy_above_hull_meV_per_atom": 145, "magnetic_order": "none"}, "notes_on_the_results": {"notes": ["Every transition is moved up by 0.89 eV, which makes the least direct gap 4.79 eV, as in HSE06. The band gap in HSE06 is 4.74 eV, and without phonons nothing is absorbed between the two.", "The transition across r²SCAN's least direct gap, at Γ, is weak: its Kane energy 2|p|²/m is 0.64 eV, as a mean over polarisations. The first transition at that point whose mean Kane energy is 1 eV or more lies 1.69 eV higher.", "Some polarisation reaches 1 per μm at 4.80 eV, and at 5.30 eV all of them do, a spread of 0.50 eV. The first polarisation lies at 34° from c and the last at 20° from a, 74° apart.", "Up to 12 eV, the mean ε₂, smoothed by 0.1 eV, has a peak of 5.5 at 8.3 eV.", "The onsets share the error of HSE06's gap. In our tests on crystals other than halides to which it gave 4 to 6 eV, HSE06 missed 14 measured band gaps by 0.4 eV on average, nearly always too narrow, and 28 edges of absorption by as much, either way.", "The remaining notes are on the crystal's structure and ground state.", "Another structure of this formula, one from the Materials Project in space group Pbam, lies 127 meV per atom below the crystal."]}, "run_times": {"this_property": ["HSE06 single point with band energies (18 atoms, 18 k-points, bands at 4 k-points): 21 s on 16 vCPUs (AMD EPYC).", "r²SCAN single point with independent-particle optics (18 atoms, 60 k-points, 30-point k-mesh for the optics, 176 bands, k·p interpolation between the k-points): 82 s on 4 vCPUs (AMD EPYC).", "r²SCAN single point with independent-particle optics (18 atoms, 60 k-points, 1 k-point for the optics, 75 empty bands): 31 s on 4 vCPUs (AMD EPYC).", "Together these used 13 vCPU-minutes."]}}